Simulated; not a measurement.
{"formula": "InGa3N4", "space_group": "P3m1", "property": "point defect", "of": {"defect": "N on In's site"}, "method": {"name": "DD-RSH-CAM supercell at one k-point, with the atoms held where r²SCAN left them after a search in PBEsol, and corrected for its size", "program": "VASP 6.6.1, with our DFT code for the band gap and the permittivities, and pydefect 0.10.1 for the correction"}, "notes": ["Charges from +2 to −2 were calculated, in a supercell of 72 atoms whose images lie 9.8 Å apart. There, at one mean-value k-point, away from Γ, VASP relaxed 19 defect structures with PBEsol, and then, with r²SCAN, the best at each charge that the defect held. A relaxation stops, often at its first step in the second functional, once it is predicted to gain under 4 meV more in the first or 8 meV in the second, and that gain is counted. One that runs out of steps may have up to 50 meV left. The size correction (after Kumagai and Oba) uses a static permittivity of 10.8 to 11.2 by axis.", "Only the nearest neighbours are listed, so longer bonds may be left out."], "caution": "Some of these results are doubtful; see the notes after them.", "structure": {"cell": {"a": 3.267, "c": 10.718}, "sites": [["In", "1a", 0, 0, 0], ["Ga", "1a", 0, 0, 0.4997], ["Ga", "1b", "1/3", "2/3", 0.2605], ["Ga", "1b", "1/3", "2/3", 0.7387], ["N", "1a", 0, 0, 0.2031], ["N", "1a", 0, 0, 0.6814], ["N", "1b", "1/3", "2/3", 0.4422], ["N", "1b", "1/3", "2/3", 0.9181]], "relaxed_in": "r²SCAN", "starting_structure": "a calculated one from the Alexandria database"}, "values": {"host_band_gap_eV": 2.09, "stable_charges": [2, 1, 0], "transition_levels": [{"charges": "+2/+1", "above_valence_band_eV": 0.65, "below_conduction_band_eV": 1.44}, {"charges": "+1/0", "above_valence_band_eV": 1.76, "below_conduction_band_eV": 0.33}]}, "ground_state": {"method": "r²SCAN", "program": "our DFT code", "energy_above_hull_meV_per_atom": 64, "magnetic_order": "none"}, "notes_on_the_results": {"notes": ["VASP then ran DD-RSH-CAM on three of the defect's structures and on the perfect cell, with the atoms held. Those are the states that were stable in r²SCAN or might become so, and the hybrid hasn't tested any other charge. The valence-band top is the perfect cell's highest level, moved by r²SCAN's step from its k-point to the true top, and the gap of 2.1 eV is DD-RSH-CAM's by our DFT code. DD-RSH-CAM's share of exact exchange falls from 100% at short range to 16% at long range, which is the inverse of the crystal's electronic permittivity, and is half way between at 0.3 Å.", "As the Fermi level rises through the gap, the defect's charge goes from +2 to +1, then 0. (+2/+1) lies 0.65 eV above the valence-band top and 1.44 eV below the conduction-band bottom. (+1/0) lies 1.76 eV above the valence-band top and 0.33 eV below the conduction-band bottom. No negative state was found to be stable in the gap.", "Counting from the valence-band top, the study from r²SCAN's energies, in HSE06's gap of 1.9 eV, has (+2/+1) at 0.44 eV; (+1/0) at 1.30 eV. That puts (+2/+1) 1.42 eV and (+1/0) 0.56 eV below HSE06's conduction-band bottom.", "At a charge of +2, it has 3 N at 1.36 Å, where In had 4 N at 2.08 to 2.18 Å (of which 1 N is now 2.94 Å away), and lies 0.7 Å off the site. At a charge of +1, with one unpaired electron and 56% of the atoms' spin on one N, it has 3 N at 1.40 Å, where In had 4 N at 2.08 to 2.18 Å (of which 1 N is now 2.92 Å away), and lies 0.7 Å off the site. At a charge of 0, it has 3 N at 1.40 Å, where In had 4 N at 2.08 to 2.18 Å (of which 1 N is now 2.98 Å away), and lies 0.7 Å off the site.", "At a charge of +2, DD-RSH-CAM leaves a force of 1.3 eV/Å, net of any in the perfect cell, on an atom, so that state might gain up to some tenths of an eV by relaxing.", "The remaining notes are on the crystal's structure and ground state.", "At its size, the gap in r²SCAN is typically 20 to 40% too narrow, by our tests, and can be under half the real one."], "on_the_method": {"known_error": "This sort of defect wasn't checked systematically, but donors' levels deeper than 0.1 eV were 0.4 eV from measured ones on average, and anion vacancies' 0.2 eV."}}, "run_times": {"this_property": ["Our DFT code, r²SCAN DFPT permittivity and Born charges with their ground state (8 atoms, 225 k-points, 972-point k-mesh for the density and further k-points of its own for the field's response): 67 s on 16 vCPUs (AMD EPYC).", "Our DFT code, RPA@r²SCAN dielectric matrix at one q-point with its ground state (8 atoms, 9 k-points, 889 empty bands, 150 eV screening cutoff): 14 s on 4 vCPUs (AMD EPYC).", "Our DFT code, DD-RSH-CAM single point (8 atoms, 192 k-points): 38 s on 16 vCPUs (AMD EPYC).", "Our DFT code, r²SCAN single point (8 atoms, 144 k-points): 4 s on 4 vCPUs (AMD EPYC).", "Our DFT code, HSE06 single point (8 atoms, 192 k-points): 21 s on 16 vCPUs (AMD EPYC).", "Our DFT code, r²SCAN single point with band energies (8 atoms, 225 k-points, bands at 4 k-points): 5 s on 4 vCPUs (AMD EPYC).", "Our DFT code, r²SCAN DFPT Γ-point phonons, permittivity and Born charges with their ground state (8 atoms, 225 k-points, 972-point k-mesh for the density and further k-points of its own for the field's response): 68 s on 16 vCPUs (AMD EPYC).", "pydefect, finite-size charge corrections, 20 runs: 2 to 3 s each on 4 vCPUs (AMD EPYC), summing to 46 s.", "Its runs, timed or not, include those on the perfect crystal, and the semilocal search for the defect's structures."]}}